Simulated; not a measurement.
{"formula": "Ba2PdCrO6", "space_group": "P-3m1", "property": "band gap and magnetic moments under pressure", "method": {"name": "r²SCAN, from cells of slightly less and more volume with the shape and atoms relaxed, at 0 K", "program": "dft", "known_error": "In our tests of r²SCAN on nine mostly stiff crystals without moments, the gap's dE/d ln V was on average 1.0 eV from the measured one and its dE/dP 7 meV per GPa, though a soft crystal's error per GPa can be many times that, and those tests say nothing of a magnet's slopes."}, "notes": ["The remaining notes are on the crystal's structure and ground state.", "r²SCAN can choose the wrong magnetic order, or give one to a crystal that really has none."], "caution": "Some of these results are doubtful; see the notes after them.", "structure": {"cell": {"a": 5.739, "c": 4.968}, "sites": [["Ba", "2d", "1/3", "2/3", 0.2452], ["Pd", "1a", 0, 0, 0], ["Cr", "1b", 0, 0, 0.5], ["O", "6i", 0.1531, 0.8469, 0.7377]], "relaxed_in": "r²SCAN", "starting_structure": "a calculated one from the Alexandria database"}, "values": {"gap_slope_with_pressure_meV_per_GPa": -11.2, "gap_slope_with_log_volume_eV": 1.0, "least_direct_gap_slope_with_log_volume_eV": 1.0, "log_moment_slope_with_log_volume": 0.09, "hydrostatic_bulk_modulus_GPa": 88.8}, "ground_state": {"method": "r²SCAN", "program": "dft", "energy_above_hull_meV_per_atom": 160, "band_gap_eV": 0.18, "magnetic_order": "ferromagnetic", "kind_of_order_is_decided_in_this_method": false}, "notes_on_the_results": {"notes": ["With 1% less and more volume (steps of 0.01 in ln V), and the shape and atoms relaxed, in the same magnetic order, the pressure changes by +0.91 and −0.87 GPa, which is a bulk modulus of 88.8 GPa. Each 1% of volume changes a by 0.37% and c by 0.25%.", "The r²SCAN gap changes by −10 meV when squeezed and by +10 meV when stretched, so dE/d ln V is 1.00 eV and dE/dP is −11.2 meV per GPa.", "The least direct gap changes by −10 meV when squeezed and by +10 meV when stretched, so its dE/d ln V is 1.00 eV and its dE/dP is −11.2 meV per GPa.", "The integral of the spin density's size, which is 0.23 μB per atom, changes by −0.09% when squeezed and by +0.09% when stretched, so d ln m/d ln V is 0.09. The net moment doesn't change.", "In this method a strain lowers the structure's energy, so it is mechanically unstable, and these results are for it with its symmetry kept.", "A slope of under 1 eV in the volume is within the method's error, so even its sign is unsure.", "The remaining notes are on the crystal's structure and ground state.", "The magnetic order is undecided, since the lowest states are too close to rank with confidence.", "The gap depends on the order: in r²SCAN and on the same k-points, another state, with opposed spins and no net moment, has a gap that is 0.11 eV wider.", "Without a U, the gap in r²SCAN of a compound with moments on an open d shell can be several times too narrow."]}, "run_times": {"this_property": ["r²SCAN relaxation in a fixed cell, 5 runs (10 atoms, 384 k-points, spin-polarised): from 12 s (2 steps) to 22 s (4 steps) on 16 vCPUs (AMD EPYC), summing to 77 s.", "r²SCAN single point with band energies, 3 runs (10 atoms, 384 k-points, bands at 115 k-points, spin-polarised): 17 to 22 s each on 16 vCPUs (AMD EPYC), summing to 58 s.", "Together these used 36 vCPU-minutes."]}}